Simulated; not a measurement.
{"material": "amorphous Mg₀.₉Sr₀.₁O₀.₇₃N₀.₁₈ on GaN", "family": "amorphous insulators on GaN and silicon carbide", "design": {"channel": "GaN", "host": "Mg", "guest": "Sr", "share": 0.1, "nitrogen": 0.2}, "what": "one periodic stack of amorphous Mg₀.₉Sr₀.₁O₀.₇₃N₀.₁₈ and GaN(0001), with two interfaces", "formula": "Ga120Mg63Sr7H18N134O58", "method": "Quenched from the melt with the learned potential PET-MAD, and partly relaxed in r²SCAN with the channel's inner planes held. The barriers use this stack's line-up, HSE06 edges for the channel, and dielectric-dependent PBE0 edges for the vibrating glass. The channel is two mirrored halves, whose backs are capped with hydrogen and face each other across a gap.", "check_against_measurements": {"summary": "Barriers for holes were compared with 18 photoemission values from three groups, mostly of simple oxides on GaN. A change of insulator within one group's values was 0.63 eV off, against 1.03 eV for predicting no change, but among the metal oxides alone it was hardly better than predicting no change. Barriers for electrons failed the same check (1.6 eV off, no better than no change), and oxynitrides, the interface's own dipole and the other properties are unchecked.", "properties": {"barrier for holes": {"bar": "missed, with an error in a change of 0.63 eV, where 0.5 was allowed and predicting no change gives 1.03", "least_change_taken_as_resolved": "0.65 eV"}}, "failed": {"barrier for electrons": "an error in a change of 1.63 eV, against a bar of 0.50 and 1.60 for predicting no change"}}, "known_limit": "Against 12 measured cases on GaN and SiC, ten of this method's conduction edges were within about 0.8 eV, as often high as low. MgO's was about 3 eV too low, and that of an oxide of Al and Ti 1.5 eV too high. So a change in the barrier for electrons between insulators was no better than predicting none.", "caveats": ["By our own rule, a cell is partly crystallised if its cations' strongest Bragg peak is over half a perfect crystal's. Glassy ones have 0.15 to 0.4 of it, and some lie between.", "The hybrid's gaps of these glasses can miss those of real films by about 2 eV either way. Silica's is 9.9 eV against a measured 8.9 (Afanas'ev and Stesmans, 2000), and MgO's barriers on GaN are 2.3 eV for holes and 0.1 for electrons, against a measured 1.2 and 2.8 (Supardan and colleagues, 2019)."], "why_null": "On GaN, this method put the conduction edge about 3 eV too low for MgO, and 1.5 eV too high for an oxide of Al and Ti, so it gives no barrier for electrons for insulators like those.", "against_photoemission": "This very pair wasn't compared. In the check's MgO on GaN, the insulator's conduction edge over the channel's valence edge is 2.91 eV below one group's measured value, and the barrier for holes is 1.12 eV above one group's measured value. Nitrogen moves the valence edge, and this design may miss by another amount.", "quench_ps": 13.8, "partly_crystallised": false, "strongest_bragg_peak_of_the_cations": 0.414, "barriers_ev": {"electrons": null, "holes": 0.442}, "r2scan_gap_at_one_k_point_ev": 1.634, "largest_force_left_ev_angstrom": 0.05, "structure_from_learned_potential": {"lattice_angstrom": [[9.567, 5.524, 0.0], [-9.567, 5.524, 0.0], [0.0, 0.0, 48.589]], "sites_fractional": [["Ga", 0.0052, 0.5056, 0.5756], ["Ga", 0.1668, 0.8369, 0.5704], ["Ga", 0.9997, 0.0065, 0.583], ["Ga", 0.1634, 0.3381, 0.5755], ["Ga", 0.3425, 0.6766, 0.5839], ["Ga", 0.3317, 0.1706, 0.5748], ["Ga", 0.5037, 0.505, 0.5755], ["Ga", 0.6708, 0.841, 0.5764], ["Ga", 0.5034, 0.0061, 0.5784], ["Ga", 0.6631, 0.3336, 0.5761], ["Ga", 0.8355, 0.6693, 0.5814], ["Ga", 0.8347, 0.1751, 0.5779], ["N", 0.1755, 0.6733, 0.5648], ["N", 0.3355, 0.003, 0.5637], ["N", 0.1625, 0.1681, 0.5642], ["N", 0.3346, 0.5081, 0.5651], ["N", 0.5005, 0.8378, 0.5651], ["N", 0.4993, 0.3363, 0.5626], ["N", 0.6728, 0.6732, 0.5643], ["N", 0.8385, 0.0084, 0.5649], ["N", 0.6665, 0.1688, 0.5637], ["N", 0.8344, 0.5039, 0.5645], ["N", 0.9997, 0.839, 0.5656], ["N", 0.9986, 0.3375, 0.5627], ["Ga", 0.1689, 0.6658, 0.5238], ["Ga", 0.3357, 0.0016, 0.523], ["Ga", 0.1644, 0.1658, 0.5243], ["Ga", 0.3335, 0.502, 0.5247], ["Ga", 0.4992, 0.833, 0.5249], ["Ga", 0.5005, 0.3342, 0.5231], ["Ga", 0.6683, 0.6679, 0.5243], ["Ga", 0.8349, 0.0016, 0.5248], ["Ga", 0.6672, 0.1666, 0.524], ["Ga", 0.8332, 0.5011, 0.5245], ["Ga", 0.997, 0.8342, 0.5244], ["Ga", 0.9991, 0.3329, 0.5233], ["N", 0.0, 0.5, 0.5108], ["N", 0.1667, 0.8333, 0.5108], ["N", 0.0, 0.0, 0.5108], ["N", 0.1667, 0.3333, 0.5108], ["N", 0.3333, 0.6667, 0.5108], ["N", 0.3333, 0.1667, 0.5108], ["N", 0.5, 0.5, 0.5108], ["N", 0.6667, 0.8333, 0.5108], ["N", 0.5, 0.0, 0.5108], ["N", 0.6667, 0.3333, 0.5108], ["N", 0.8333, 0.6667, 0.5108], ["N", 0.8333, 0.1667, 0.5108], ["Ga", 0.0, 0.5, 0.4705], ["Ga", 0.1667, 0.8333, 0.4705], ["Ga", 0.0, 0.0, 0.4705], ["Ga", 0.1667, 0.3333, 0.4705], ["Ga", 0.3333, 0.6667, 0.4705], ["Ga", 0.3333, 0.1667, 0.4705], ["Ga", 0.5, 0.5, 0.4705], ["Ga", 0.6667, 0.8333, 0.4705], ["Ga", 0.5, 0.0, 0.4705], ["Ga", 0.6667, 0.3333, 0.4705], ["Ga", 0.8333, 0.6667, 0.4705], ["Ga", 0.8333, 0.1667, 0.4705], ["N", 0.1667, 0.6667, 0.4574], ["N", 0.3333, 1.0, 0.4574], ["N", 0.1667, 0.1667, 0.4574], ["N", 0.3333, 0.5, 0.4574], ["N", 0.5, 0.8333, 0.4574], ["N", 0.5, 0.3333, 0.4574], ["N", 0.6667, 0.6667, 0.4574], ["N", 0.8333, 1.0, 0.4574], ["N", 0.6667, 0.1667, 0.4574], ["N", 0.8333, 0.5, 0.4574], ["N", 0.0, 0.8333, 0.4574], ["N", 1.0, 0.3333, 0.4574], ["Ga", 0.1667, 0.6667, 0.4171], ["Ga", 0.3333, 1.0, 0.4171], ["Ga", 0.1667, 0.1667, 0.4171], ["Ga", 0.3333, 0.5, 0.4171], ["Ga", 0.5, 0.8333, 0.4171], ["Ga", 0.5, 0.3333, 0.4171], ["Ga", 0.6667, 0.6667, 0.4171], ["Ga", 0.8333, 1.0, 0.4171], ["Ga", 0.6667, 0.1667, 0.4171], ["Ga", 0.8333, 0.5, 0.4171], ["Ga", 0.0, 0.8333, 0.4171], ["Ga", 1.0, 0.3333, 0.4171], ["N", 0.0, 0.5, 0.4039], ["N", 0.1667, 0.8333, 0.4039], ["N", 0.0, 0.0, 0.4039], ["N", 0.1667, 0.3333, 0.4039], ["N", 0.3333, 0.6667, 0.4039], ["N", 0.3333, 0.1667, 0.4039], ["N", 0.5, 0.5, 0.4039], ["N", 0.6667, 0.8333, 0.4039], ["N", 0.5, 0.0, 0.4039], ["N", 0.6667, 0.3333, 0.4039], ["N", 0.8333, 0.6667, 0.4039], ["N", 0.8333, 0.1667, 0.4039], ["Ga", 0.0, 0.5, 0.3636], ["Ga", 0.1667, 0.8333, 0.3636], ["Ga", 0.0, 0.0, 0.3636], ["Ga", 0.1667, 0.3333, 0.3636], ["Ga", 0.3333, 0.6667, 0.3636], ["Ga", 0.3333, 0.1667, 0.3636], ["Ga", 0.5, 0.5, 0.3636], ["Ga", 0.6667, 0.8333, 0.3636], ["Ga", 0.5, 0.0, 0.3636], ["Ga", 0.6667, 0.3333, 0.3636], ["Ga", 0.8333, 0.6667, 0.3636], ["Ga", 0.8333, 0.1667, 0.3636], ["N", 0.1667, 0.6667, 0.3505], ["N", 0.3333, 1.0, 0.3505], ["N", 0.1667, 0.1667, 0.3505], ["N", 0.3333, 0.5, 0.3505], ["N", 0.5, 0.8333, 0.3505], ["N", 0.5, 0.3333, 0.3505], ["N", 0.6667, 0.6667, 0.3505], ["N", 0.8333, 1.0, 0.3505], ["N", 0.6667, 0.1667, 0.3505], ["N", 0.8333, 0.5, 0.3505], ["N", 0.0, 0.8333, 0.3505], ["N", 1.0, 0.3333, 0.3505], ["H", 0.3333, 1.0, 0.3295], ["H", 0.1667, 0.1667, 0.3295], ["H", 0.3333, 0.5, 0.3295], ["H", 0.5, 0.8333, 0.3295], ["H", 0.6667, 0.6667, 0.3295], ["H", 0.6667, 0.1667, 0.3295], ["H", 0.8333, 0.5, 0.3295], ["H", 0.0, 0.8333, 0.3295], ["H", 1.0, 0.3333, 0.3295], ["Ga", 0.0116, 0.5044, 0.0007], ["Ga", 0.1761, 0.8367, 0.001], ["Ga", 0.001, 0.9969, 0.9989], ["Ga", 0.1629, 0.3268, 0.9945], ["Ga", 0.3406, 0.668, 0.9997], ["Ga", 0.3393, 0.1662, 0.0009], ["Ga", 0.5088, 0.4991, 0.0011], ["Ga", 0.6694, 0.8298, 0.0012], ["Ga", 0.5052, 0.0004, 0.0011], ["Ga", 0.6755, 0.3381, 0.0003], ["Ga", 0.8441, 0.6689, 0.9995], ["Ga", 0.8352, 0.1664, 0.997], ["N", 0.1766, 0.6701, 0.0138], ["N", 0.3396, 0.0017, 0.0144], ["N", 0.1682, 0.1661, 0.0115], ["N", 0.3352, 0.4954, 0.011], ["N", 0.504, 0.8322, 0.0138], ["N", 0.5061, 0.3331, 0.0138], ["N", 0.675, 0.6653, 0.0135], ["N", 0.8366, 0.9995, 0.0127], ["N", 0.6714, 0.1692, 0.0132], ["N", 0.8425, 0.5034, 0.0132], ["N", 0.0065, 0.835, 0.0131], ["N", 0.0048, 0.3326, 0.0121], ["Ga", 0.168, 0.6671, 0.0536], ["Ga", 0.3343, 0.0002, 0.054], ["Ga", 0.1665, 0.1673, 0.0524], ["Ga", 0.3322, 0.4983, 0.0522], ["Ga", 0.5, 0.833, 0.0537], ["Ga", 0.5009, 0.333, 0.0537], ["Ga", 0.6682, 0.6667, 0.0536], ["Ga", 0.8343, 0.0009, 0.0529], ["Ga", 0.668, 0.1673, 0.0531], ["Ga", 0.8346, 0.5005, 0.0534], ["Ga", 0.0006, 0.8339, 0.0533], ["Ga", 0.0007, 0.3323, 0.0524], ["N", 0.0, 0.5, 0.0666], ["N", 0.1667, 0.8333, 0.0666], ["N", 0.0, 0.0, 0.0666], ["N", 0.1667, 0.3333, 0.0666], ["N", 0.3333, 0.6667, 0.0666], ["N", 0.3333, 0.1667, 0.0666], ["N", 0.5, 0.5, 0.0666], ["N", 0.6667, 0.8333, 0.0666], ["N", 0.5, 0.0, 0.0666], ["N", 0.6667, 0.3333, 0.0666], ["N", 0.8333, 0.6667, 0.0666], ["N", 0.8333, 0.1667, 0.0666], ["Ga", 0.0, 0.5, 0.1069], ["Ga", 0.1667, 0.8333, 0.1069], ["Ga", 0.0, 0.0, 0.1069], ["Ga", 0.1667, 0.3333, 0.1069], ["Ga", 0.3333, 0.6667, 0.1069], ["Ga", 0.3333, 0.1667, 0.1069], ["Ga", 0.5, 0.5, 0.1069], ["Ga", 0.6667, 0.8333, 0.1069], ["Ga", 0.5, 0.0, 0.1069], ["Ga", 0.6667, 0.3333, 0.1069], ["Ga", 0.8333, 0.6667, 0.1069], ["Ga", 0.8333, 0.1667, 0.1069], ["N", 0.1667, 0.6667, 0.1201], ["N", 0.3333, 1.0, 0.1201], ["N", 0.1667, 0.1667, 0.1201], ["N", 0.3333, 0.5, 0.1201], ["N", 0.5, 0.8333, 0.1201], ["N", 0.5, 0.3333, 0.1201], ["N", 0.6667, 0.6667, 0.1201], ["N", 0.8333, 1.0, 0.1201], ["N", 0.6667, 0.1667, 0.1201], ["N", 0.8333, 0.5, 0.1201], ["N", 0.0, 0.8333, 0.1201], ["N", 1.0, 0.3333, 0.1201], ["Ga", 0.1667, 0.6667, 0.1604], ["Ga", 0.3333, 1.0, 0.1604], ["Ga", 0.1667, 0.1667, 0.1604], ["Ga", 0.3333, 0.5, 0.1604], ["Ga", 0.5, 0.8333, 0.1604], ["Ga", 0.5, 0.3333, 0.1604], ["Ga", 0.6667, 0.6667, 0.1604], ["Ga", 0.8333, 1.0, 0.1604], ["Ga", 0.6667, 0.1667, 0.1604], ["Ga", 0.8333, 0.5, 0.1604], ["Ga", 0.0, 0.8333, 0.1604], ["Ga", 1.0, 0.3333, 0.1604], ["N", 0.0, 0.5, 0.1735], ["N", 0.1667, 0.8333, 0.1735], ["N", 0.0, 0.0, 0.1735], ["N", 0.1667, 0.3333, 0.1735], ["N", 0.3333, 0.6667, 0.1735], ["N", 0.3333, 0.1667, 0.1735], ["N", 0.5, 0.5, 0.1735], ["N", 0.6667, 0.8333, 0.1735], ["N", 0.5, 0.0, 0.1735], ["N", 0.6667, 0.3333, 0.1735], ["N", 0.8333, 0.6667, 0.1735], ["N", 0.8333, 0.1667, 0.1735], ["Ga", 0.0, 0.5, 0.2138], ["Ga", 0.1667, 0.8333, 0.2138], ["Ga", 0.0, 0.0, 0.2138], ["Ga", 0.1667, 0.3333, 0.2138], ["Ga", 0.3333, 0.6667, 0.2138], ["Ga", 0.3333, 0.1667, 0.2138], ["Ga", 0.5, 0.5, 0.2138], ["Ga", 0.6667, 0.8333, 0.2138], ["Ga", 0.5, 0.0, 0.2138], ["Ga", 0.6667, 0.3333, 0.2138], ["Ga", 0.8333, 0.6667, 0.2138], ["Ga", 0.8333, 0.1667, 0.2138], ["N", 0.1667, 0.6667, 0.227], ["N", 0.3333, 1.0, 0.227], ["N", 0.1667, 0.1667, 0.227], ["N", 0.3333, 0.5, 0.227], ["N", 0.5, 0.8333, 0.227], ["N", 0.5, 0.3333, 0.227], ["N", 0.6667, 0.6667, 0.227], ["N", 0.8333, 1.0, 0.227], ["N", 0.6667, 0.1667, 0.227], ["N", 0.8333, 0.5, 0.227], ["N", 0.0, 0.8333, 0.227], ["N", 1.0, 0.3333, 0.227], ["H", 0.3333, 1.0, 0.248], ["H", 0.1667, 0.1667, 0.248], ["H", 0.3333, 0.5, 0.248], ["H", 0.5, 0.8333, 0.248], ["H", 0.6667, 0.6667, 0.248], ["H", 0.6667, 0.1667, 0.248], ["H", 0.8333, 0.5, 0.248], ["H", 0.0, 0.8333, 0.248], ["H", 1.0, 0.3333, 0.248], ["O", 0.1772, 0.393, 0.8247], ["O", 0.6432, 0.3144, 0.7677], ["Mg", 0.7713, 0.349, 0.7973], ["N", 0.3254, 0.346, 0.6578], ["O", 0.0541, 0.0941, 0.8289], ["O", 0.8347, 0.1911, 0.6161], ["Mg", 0.6861, 0.4579, 0.8432], ["Mg", 0.9117, 0.8847, 0.8361], ["Mg", 0.1941, 0.1117, 0.7496], ["O", 0.1497, 0.4319, 0.8814], ["O", 0.5314, 0.957, 0.8263], ["O", 0.7073, 0.9531, 0.7576], ["O", 0.5039, 0.6968, 0.7873], ["Mg", 0.0971, 0.0063, 0.8833], ["Mg", 0.4548, 0.1856, 0.84], ["O", 0.0328, 0.5247, 0.9628], ["Mg", 0.9004, 0.9674, 0.7402], ["Mg", 0.3511, 0.4937, 0.9521], ["Sr", 0.1225, 0.0056, 0.6885], ["Mg", 0.6126, 0.8938, 0.7961], ["N", 0.2889, 0.0168, 0.8606], ["N", 0.2076, 0.6971, 0.8551], ["Mg", 0.6563, 0.1722, 0.9482], ["O", 0.5025, 0.0154, 0.6165], ["O", 0.352, 0.8343, 0.9171], ["Mg", 0.586, 0.6593, 0.8211], ["N", 0.8469, 0.2116, 0.7967], ["O", 0.1985, 0.0105, 0.9168], ["Mg", 0.8243, 0.022, 0.6322], ["O", 0.9026, 0.0134, 0.6997], ["Mg", 0.3619, 0.0431, 0.6358], ["Sr", 0.7206, 0.2846, 0.8851], ["O", 0.8359, 0.3818, 0.6591], ["Mg", 0.2204, 0.8407, 0.8901], ["Mg", 0.0407, 0.3984, 0.7999], ["O", 0.5249, 0.1779, 0.9193], ["Mg", 0.8324, 0.4793, 0.6241], ["O", 0.4934, 0.1991, 0.6603], ["Mg", 0.3315, 0.4846, 0.6275], ["N", 0.8256, 0.1621, 0.9588], ["Mg", 0.0364, 0.8378, 0.9431], ["N", 0.5156, 0.6407, 0.8615], ["Mg", 0.3424, 0.546, 0.7692], ["O", 0.0127, 0.5112, 0.6131], ["Mg", 0.3839, 0.1786, 0.8945], ["O", 0.1107, 0.4432, 0.6723], ["Mg", 0.1823, 0.1926, 0.6283], ["N", 0.1632, 0.3234, 0.9534], ["O", 0.6524, 0.5282, 0.8091], ["Mg", 0.331, 0.8775, 0.8355], ["Mg", 0.9144, 0.0709, 0.7991], ["O", 0.5612, 0.3983, 0.7121], ["O", 0.8759, 0.54, 0.8603], ["N", 0.3584, 0.6822, 0.6235], ["Sr", 0.7399, 0.5322, 0.6778], ["O", 0.6868, 0.0247, 0.6609], ["Mg", 0.8536, 0.0611, 0.8905], ["O", 0.6777, 0.8507, 0.6144], ["Mg", 0.5156, 0.8444, 0.9427], ["Mg", 0.7837, 0.8182, 0.6915], ["Mg", 0.1731, 0.3149, 0.6842], ["O", 0.0771, 0.9229, 0.7358], ["Mg", 0.6636, 0.6787, 0.6287], ["O", 0.93, 0.777, 0.6803], ["O", 0.8354, 0.1672, 0.8614], ["N", 0.6907, 0.911, 0.9103], ["Mg", 0.7157, 0.1348, 0.83], ["O", 0.0406, 0.1213, 0.7672], ["Mg", 0.077, 0.2805, 0.7417], ["Mg", 0.4833, 0.3282, 0.6306], ["Mg", 0.6084, 0.7468, 0.7502], ["O", 0.696, 0.6026, 0.9075], ["Mg", 0.1814, 0.0162, 0.8249], ["Mg", 0.4172, 0.4074, 0.7342], ["Mg", 0.7722, 0.1535, 0.7578], ["Mg", 0.504, 0.3256, 0.9443], ["O", 0.9021, 0.847, 0.8751], ["O", 0.8585, 0.6746, 0.9604], ["Mg", 0.1767, 0.1413, 0.946], ["O", 0.1508, 0.3404, 0.6134], ["O", 0.3725, 0.345, 0.9132], ["Mg", 0.9974, 0.3541, 0.6343], ["Mg", 0.7058, 0.3858, 0.7323], ["Mg", 0.8667, 0.51, 0.9446], ["Mg", 0.9428, 0.4155, 0.6946], ["Mg", 0.7952, 0.1045, 0.6953], ["Mg", 0.225, 0.2692, 0.804], ["Mg", 0.8161, 0.9845, 0.9473], ["O", 0.1905, 0.8448, 0.9633], ["N", 0.9025, 0.5427, 0.7217], ["Sr", 0.4168, 0.605, 0.685], ["O", 0.1858, 0.8971, 0.6486], ["Mg", 0.6659, 0.1895, 0.6413], ["O", 0.5057, 0.9956, 0.9633], ["Mg", 0.0497, 0.2549, 0.8553], ["N", 0.9992, 0.0141, 0.6224], ["O", 0.9563, 0.5266, 0.7944], ["O", 0.3617, 0.3746, 0.7731], ["N", 0.235, 0.2469, 0.717], ["Mg", 0.8811, 0.6667, 0.8893], ["Sr", 0.8588, 0.6895, 0.7818], ["O", 0.1398, 0.4545, 0.7636], ["Mg", 0.6856, 0.6607, 0.9465], ["O", 0.343, 0.1786, 0.8076], ["Mg", 0.9859, 0.3406, 0.9459], ["Mg", 0.1871, 0.3277, 0.9081], ["O", 0.3519, 0.6669, 0.9606], ["Mg", 0.9492, 0.7404, 0.72], ["Sr", 0.5018, 0.8581, 0.8774], ["N", 0.886, 0.262, 0.7245], ["Mg", 0.0291, 0.6491, 0.8318], ["O", 0.3295, 0.1675, 0.6121], ["O", 0.4416, 0.5981, 0.7323], ["Sr", 0.1566, 0.6702, 0.6472], ["O", 0.3474, 0.1641, 0.9631], ["Mg", 0.3552, 0.0026, 0.9419], ["O", 0.0448, 0.7033, 0.9115], ["Mg", 0.6972, 0.7596, 0.8874], ["Mg", 0.9919, 0.4896, 0.7516], ["O", 0.0561, 0.1522, 0.8908], ["O", 0.995, 0.9837, 0.9595], ["Mg", 0.5077, 0.4819, 0.8865], ["O", 0.5082, 0.5035, 0.6134], ["N", 0.8364, 0.6615, 0.6202], ["O", 0.0299, 0.8205, 0.8176], ["O", 0.685, 0.3557, 0.9618], ["O", 0.5258, 0.3356, 0.8679], ["Mg", 0.5342, 0.8726, 0.6332], ["Mg", 0.9869, 0.8365, 0.6387], ["Mg", 0.0461, 0.5351, 0.8863], ["O", 0.6361, 0.6882, 0.6683], ["O", 0.6513, 0.3288, 0.6139], ["O", 0.662, 0.8117, 0.9633], ["Mg", 0.415, 0.2784, 0.6865], ["O", 0.7808, 0.7601, 0.7338], ["O", 0.9059, 0.4066, 0.9148], ["Mg", 0.199, 0.6934, 0.9441], ["Mg", 0.5107, 0.3466, 0.7893], ["Mg", 0.2827, 0.5528, 0.8529], ["O", 0.6545, 0.2743, 0.8299], ["O", 0.5207, 0.4988, 0.9623], ["O", 0.7693, 0.8664, 0.8111]]}, "structure_after_r2scan": {"lattice_angstrom": [[9.567, 5.524, 0.0], [-9.567, 5.524, 0.0], [0.0, 0.0, 48.589]], "sites_fractional": [["Ga", 0.001, 0.503, 0.5759], ["Ga", 0.1643, 0.8354, 0.5705], ["Ga", 0.9957, 0.0039, 0.5833], ["Ga", 0.16, 0.3357, 0.5757], ["Ga", 0.3383, 0.674, 0.584], ["Ga", 0.3286, 0.1684, 0.5748], ["Ga", 0.5007, 0.5027, 0.5754], ["Ga", 0.6673, 0.8382, 0.5764], ["Ga", 0.4999, 0.0039, 0.5782], ["Ga", 0.6598, 0.3313, 0.5761], ["Ga", 0.8319, 0.6669, 0.5813], ["Ga", 0.8312, 0.1729, 0.5781], ["N", 0.1717, 0.6708, 0.5651], ["N", 0.3331, 0.0018, 0.5636], ["N", 0.1594, 0.1662, 0.5644], ["N", 0.3315, 0.5057, 0.5653], ["N", 0.4972, 0.8356, 0.5652], ["N", 0.4964, 0.3342, 0.5627], ["N", 0.6693, 0.6711, 0.5643], ["N", 0.835, 0.0063, 0.5651], ["N", 0.6637, 0.167, 0.5638], ["N", 0.8311, 0.5015, 0.5645], ["N", 0.9969, 0.8373, 0.5658], ["N", 0.9955, 0.3356, 0.563], ["Ga", 0.1686, 0.6655, 0.524], ["Ga", 0.3354, 0.0015, 0.5231], ["Ga", 0.1641, 0.1657, 0.5244], ["Ga", 0.3331, 0.5017, 0.5248], ["Ga", 0.4988, 0.8327, 0.525], ["Ga", 0.5001, 0.3339, 0.5232], ["Ga", 0.6678, 0.6676, 0.5243], ["Ga", 0.8345, 0.0015, 0.5249], ["Ga", 0.6668, 0.1665, 0.524], ["Ga", 0.8327, 0.5008, 0.5245], ["Ga", 0.9965, 0.8341, 0.5245], ["Ga", 0.9987, 0.3327, 0.5235], ["N", 0.0, 0.5, 0.5108], ["N", 0.1667, 0.8333, 0.5108], ["N", 0.0, 0.0, 0.5108], ["N", 0.1667, 0.3333, 0.5108], ["N", 0.3333, 0.6667, 0.5108], ["N", 0.3333, 0.1667, 0.5108], ["N", 0.5, 0.5, 0.5108], ["N", 0.6667, 0.8333, 0.5108], ["N", 0.5, 0.0, 0.5108], ["N", 0.6667, 0.3333, 0.5108], ["N", 0.8333, 0.6667, 0.5108], ["N", 0.8333, 0.1667, 0.5108], ["Ga", 0.0, 0.5, 0.4705], ["Ga", 0.1667, 0.8333, 0.4705], ["Ga", 0.0, 0.0, 0.4705], ["Ga", 0.1667, 0.3333, 0.4705], ["Ga", 0.3333, 0.6667, 0.4705], ["Ga", 0.3333, 0.1667, 0.4705], ["Ga", 0.5, 0.5, 0.4705], ["Ga", 0.6667, 0.8333, 0.4705], ["Ga", 0.5, 0.0, 0.4705], ["Ga", 0.6667, 0.3333, 0.4705], ["Ga", 0.8333, 0.6667, 0.4705], ["Ga", 0.8333, 0.1667, 0.4705], ["N", 0.1667, 0.6667, 0.4574], ["N", 0.3333, 1.0, 0.4574], ["N", 0.1667, 0.1667, 0.4574], ["N", 0.3333, 0.5, 0.4574], ["N", 0.5, 0.8333, 0.4574], ["N", 0.5, 0.3333, 0.4574], ["N", 0.6667, 0.6667, 0.4574], ["N", 0.8333, 1.0, 0.4574], ["N", 0.6667, 0.1667, 0.4574], ["N", 0.8333, 0.5, 0.4574], ["N", 0.0, 0.8333, 0.4574], ["N", 1.0, 0.3333, 0.4574], ["Ga", 0.1667, 0.6667, 0.4171], ["Ga", 0.3333, 1.0, 0.4171], ["Ga", 0.1667, 0.1667, 0.4171], ["Ga", 0.3333, 0.5, 0.4171], ["Ga", 0.5, 0.8333, 0.4171], ["Ga", 0.5, 0.3333, 0.4171], ["Ga", 0.6667, 0.6667, 0.4171], ["Ga", 0.8333, 1.0, 0.4171], ["Ga", 0.6667, 0.1667, 0.4171], ["Ga", 0.8333, 0.5, 0.4171], ["Ga", 0.0, 0.8333, 0.4171], ["Ga", 1.0, 0.3333, 0.4171], ["N", 0.0, 0.5, 0.4039], ["N", 0.1667, 0.8333, 0.4039], ["N", 0.0, 0.0, 0.4039], ["N", 0.1667, 0.3333, 0.4039], ["N", 0.3333, 0.6667, 0.4039], ["N", 0.3333, 0.1667, 0.4039], ["N", 0.5, 0.5, 0.4039], ["N", 0.6667, 0.8333, 0.4039], ["N", 0.5, 0.0, 0.4039], ["N", 0.6667, 0.3333, 0.4039], ["N", 0.8333, 0.6667, 0.4039], ["N", 0.8333, 0.1667, 0.4039], ["Ga", 0.0, 0.5, 0.3636], ["Ga", 0.1667, 0.8333, 0.3636], ["Ga", 0.0, 0.0, 0.3636], ["Ga", 0.1667, 0.3333, 0.3636], ["Ga", 0.3333, 0.6667, 0.3636], ["Ga", 0.3333, 0.1667, 0.3636], ["Ga", 0.5, 0.5, 0.3636], ["Ga", 0.6667, 0.8333, 0.3636], ["Ga", 0.5, 0.0, 0.3636], ["Ga", 0.6667, 0.3333, 0.3636], ["Ga", 0.8333, 0.6667, 0.3636], ["Ga", 0.8333, 0.1667, 0.3636], ["N", 0.1667, 0.6667, 0.3505], ["N", 0.3333, 1.0, 0.3505], ["N", 0.1667, 0.1667, 0.3505], ["N", 0.3333, 0.5, 0.3505], ["N", 0.5, 0.8333, 0.3505], ["N", 0.5, 0.3333, 0.3505], ["N", 0.6667, 0.6667, 0.3505], ["N", 0.8333, 1.0, 0.3505], ["N", 0.6667, 0.1667, 0.3505], ["N", 0.8333, 0.5, 0.3505], ["N", 0.0, 0.8333, 0.3505], ["N", 1.0, 0.3333, 0.3505], ["H", 0.3333, 1.0, 0.3295], ["H", 0.1667, 0.1667, 0.3295], ["H", 0.3333, 0.5, 0.3295], ["H", 0.5, 0.8333, 0.3295], ["H", 0.6667, 0.6667, 0.3295], ["H", 0.6667, 0.1667, 0.3295], ["H", 0.8333, 0.5, 0.3295], ["H", 0.0, 0.8333, 0.3295], ["H", 1.0, 0.3333, 0.3295], ["Ga", 0.007, 0.5013, 0.0009], ["Ga", 0.1718, 0.8336, 0.0013], ["Ga", 0.9964, 0.9933, 0.9993], ["Ga", 0.1577, 0.3234, 0.9948], ["Ga", 0.337, 0.6637, 0.9997], ["Ga", 0.3356, 0.1633, 0.0013], ["Ga", 0.5038, 0.4959, 0.0012], ["Ga", 0.6653, 0.8268, 0.0016], ["Ga", 0.5006, 0.9964, 0.0013], ["Ga", 0.6711, 0.3351, 0.0004], ["Ga", 0.8391, 0.6657, 0.9997], ["Ga", 0.8301, 0.1625, 0.9972], ["N", 0.1732, 0.667, 0.0136], ["N", 0.3359, 0.9986, 0.0145], ["N", 0.1644, 0.163, 0.0117], ["N", 0.331, 0.492, 0.0113], ["N", 0.5, 0.829, 0.0139], ["N", 0.5026, 0.3306, 0.0138], ["N", 0.6707, 0.6619, 0.0136], ["N", 0.8329, 0.9966, 0.0129], ["N", 0.6669, 0.1661, 0.0132], ["N", 0.8385, 0.5005, 0.0132], ["N", 0.0025, 0.8316, 0.0132], ["N", 0.0002, 0.3297, 0.0122], ["Ga", 0.1678, 0.6667, 0.0536], ["Ga", 0.3339, 1.0, 0.054], ["Ga", 0.1658, 0.167, 0.0525], ["Ga", 0.3317, 0.4979, 0.0524], ["Ga", 0.4996, 0.8327, 0.0537], ["Ga", 0.5006, 0.3329, 0.0537], ["Ga", 0.6676, 0.6661, 0.0537], ["Ga", 0.8337, 0.0006, 0.053], ["Ga", 0.6674, 0.1669, 0.0531], ["Ga", 0.834, 0.5002, 0.0534], ["Ga", 0.0001, 0.8335, 0.0534], ["Ga", 0.0002, 0.3321, 0.0524], ["N", 0.0, 0.5, 0.0666], ["N", 0.1667, 0.8333, 0.0666], ["N", 0.0, 0.0, 0.0666], ["N", 0.1667, 0.3333, 0.0666], ["N", 0.3333, 0.6667, 0.0666], ["N", 0.3333, 0.1667, 0.0666], ["N", 0.5, 0.5, 0.0666], ["N", 0.6667, 0.8333, 0.0666], ["N", 0.5, 0.0, 0.0666], ["N", 0.6667, 0.3333, 0.0666], ["N", 0.8333, 0.6667, 0.0666], ["N", 0.8333, 0.1667, 0.0666], ["Ga", 0.0, 0.5, 0.1069], ["Ga", 0.1667, 0.8333, 0.1069], ["Ga", 0.0, 0.0, 0.1069], ["Ga", 0.1667, 0.3333, 0.1069], ["Ga", 0.3333, 0.6667, 0.1069], ["Ga", 0.3333, 0.1667, 0.1069], ["Ga", 0.5, 0.5, 0.1069], ["Ga", 0.6667, 0.8333, 0.1069], ["Ga", 0.5, 0.0, 0.1069], ["Ga", 0.6667, 0.3333, 0.1069], ["Ga", 0.8333, 0.6667, 0.1069], ["Ga", 0.8333, 0.1667, 0.1069], ["N", 0.1667, 0.6667, 0.1201], ["N", 0.3333, 1.0, 0.1201], ["N", 0.1667, 0.1667, 0.1201], ["N", 0.3333, 0.5, 0.1201], ["N", 0.5, 0.8333, 0.1201], ["N", 0.5, 0.3333, 0.1201], ["N", 0.6667, 0.6667, 0.1201], ["N", 0.8333, 1.0, 0.1201], ["N", 0.6667, 0.1667, 0.1201], ["N", 0.8333, 0.5, 0.1201], ["N", 0.0, 0.8333, 0.1201], ["N", 1.0, 0.3333, 0.1201], ["Ga", 0.1667, 0.6667, 0.1604], ["Ga", 0.3333, 1.0, 0.1604], ["Ga", 0.1667, 0.1667, 0.1604], ["Ga", 0.3333, 0.5, 0.1604], ["Ga", 0.5, 0.8333, 0.1604], ["Ga", 0.5, 0.3333, 0.1604], ["Ga", 0.6667, 0.6667, 0.1604], ["Ga", 0.8333, 1.0, 0.1604], ["Ga", 0.6667, 0.1667, 0.1604], ["Ga", 0.8333, 0.5, 0.1604], ["Ga", 0.0, 0.8333, 0.1604], ["Ga", 1.0, 0.3333, 0.1604], ["N", 0.0, 0.5, 0.1735], ["N", 0.1667, 0.8333, 0.1735], ["N", 0.0, 0.0, 0.1735], ["N", 0.1667, 0.3333, 0.1735], ["N", 0.3333, 0.6667, 0.1735], ["N", 0.3333, 0.1667, 0.1735], ["N", 0.5, 0.5, 0.1735], ["N", 0.6667, 0.8333, 0.1735], ["N", 0.5, 0.0, 0.1735], ["N", 0.6667, 0.3333, 0.1735], ["N", 0.8333, 0.6667, 0.1735], ["N", 0.8333, 0.1667, 0.1735], ["Ga", 0.0, 0.5, 0.2138], ["Ga", 0.1667, 0.8333, 0.2138], ["Ga", 0.0, 0.0, 0.2138], ["Ga", 0.1667, 0.3333, 0.2138], ["Ga", 0.3333, 0.6667, 0.2138], ["Ga", 0.3333, 0.1667, 0.2138], ["Ga", 0.5, 0.5, 0.2138], ["Ga", 0.6667, 0.8333, 0.2138], ["Ga", 0.5, 0.0, 0.2138], ["Ga", 0.6667, 0.3333, 0.2138], ["Ga", 0.8333, 0.6667, 0.2138], ["Ga", 0.8333, 0.1667, 0.2138], ["N", 0.1667, 0.6667, 0.227], ["N", 0.3333, 1.0, 0.227], ["N", 0.1667, 0.1667, 0.227], ["N", 0.3333, 0.5, 0.227], ["N", 0.5, 0.8333, 0.227], ["N", 0.5, 0.3333, 0.227], ["N", 0.6667, 0.6667, 0.227], ["N", 0.8333, 1.0, 0.227], ["N", 0.6667, 0.1667, 0.227], ["N", 0.8333, 0.5, 0.227], ["N", 0.0, 0.8333, 0.227], ["N", 1.0, 0.3333, 0.227], ["H", 0.3333, 1.0, 0.248], ["H", 0.1667, 0.1667, 0.248], ["H", 0.3333, 0.5, 0.248], ["H", 0.5, 0.8333, 0.248], ["H", 0.6667, 0.6667, 0.248], ["H", 0.6667, 0.1667, 0.248], ["H", 0.8333, 0.5, 0.248], ["H", 0.0, 0.8333, 0.248], ["H", 1.0, 0.3333, 0.248], ["O", 0.1596, 0.3774, 0.8242], ["O", 0.6251, 0.2754, 0.7676], ["Mg", 0.7526, 0.333, 0.7984], ["N", 0.3222, 0.3442, 0.658], ["O", 0.0331, 0.0776, 0.8284], ["O", 0.8276, 0.1868, 0.6163], ["Mg", 0.6627, 0.4402, 0.8429], ["Mg", 0.8911, 0.8688, 0.8361], ["Mg", 0.1721, 0.1047, 0.7494], ["O", 0.1339, 0.4165, 0.8812], ["O", 0.5099, 0.9376, 0.8271], ["O", 0.6785, 0.9371, 0.7588], ["O", 0.4782, 0.6745, 0.7876], ["Mg", 0.0807, 0.9914, 0.884], ["Mg", 0.4333, 0.1691, 0.8405], ["O", 0.0244, 0.5192, 0.9629], ["Mg", 0.8768, 0.9529, 0.741], ["Mg", 0.3426, 0.4833, 0.9508], ["Sr", 0.1018, 0.9973, 0.689], ["Mg", 0.5878, 0.8723, 0.7969], ["N", 0.2683, 1.0, 0.861], ["N", 0.1864, 0.6803, 0.8559], ["Mg", 0.6472, 0.165, 0.9484], ["O", 0.4941, 0.0097, 0.6163], ["O", 0.3376, 0.824, 0.9173], ["Mg", 0.5628, 0.6362, 0.8206], ["N", 0.827, 0.1954, 0.7977], ["O", 0.1876, 0.004, 0.9174], ["Mg", 0.8154, 0.0171, 0.6321], ["O", 0.8793, 0.0029, 0.7014], ["Mg", 0.3526, 0.0359, 0.6358], ["Sr", 0.7075, 0.276, 0.8851], ["O", 0.8242, 0.3783, 0.6597], ["Mg", 0.2036, 0.8274, 0.8906], ["Mg", 0.0198, 0.3779, 0.7996], ["O", 0.5131, 0.1691, 0.9194], ["Mg", 0.8236, 0.4755, 0.6248], ["O", 0.4848, 0.191, 0.6601], ["Mg", 0.3276, 0.4812, 0.6273], ["N", 0.8165, 0.1547, 0.9589], ["Mg", 0.0268, 0.8311, 0.9433], ["N", 0.4974, 0.6255, 0.8615], ["Mg", 0.319, 0.5223, 0.7686], ["O", 0.0035, 0.505, 0.6136], ["Mg", 0.3671, 0.1665, 0.8953], ["O", 0.0964, 0.4333, 0.6735], ["Mg", 0.1762, 0.1886, 0.6284], ["N", 0.1526, 0.3157, 0.9538], ["O", 0.6289, 0.5035, 0.8079], ["Mg", 0.3097, 0.8605, 0.8363], ["Mg", 0.8915, 0.0542, 0.7988], ["O", 0.5444, 0.3715, 0.7138], ["O", 0.8527, 0.5261, 0.8601], ["N", 0.3493, 0.6764, 0.6242], ["Sr", 0.721, 0.5196, 0.6798], ["O", 0.6735, 0.0166, 0.6607], ["Mg", 0.837, 0.0443, 0.8906], ["O", 0.6702, 0.8452, 0.6145], ["Mg", 0.5078, 0.8361, 0.943], ["Mg", 0.765, 0.8083, 0.6919], ["Mg", 0.1673, 0.3105, 0.6835], ["O", 0.0568, 0.9126, 0.7367], ["Mg", 0.6565, 0.6731, 0.629], ["O", 0.9118, 0.7678, 0.6808], ["O", 0.8151, 0.1507, 0.8622], ["N", 0.675, 0.896, 0.9108], ["Mg", 0.6952, 0.1171, 0.8305], ["O", 0.0157, 0.1096, 0.7667], ["Mg", 0.0395, 0.262, 0.7403], ["Mg", 0.4768, 0.323, 0.6306], ["Mg", 0.5852, 0.7315, 0.7504], ["O", 0.6788, 0.5889, 0.9077], ["Mg", 0.1602, 0.9991, 0.8252], ["Mg", 0.3985, 0.3911, 0.7331], ["Mg", 0.733, 0.1384, 0.7596], ["Mg", 0.4969, 0.3191, 0.9444], ["O", 0.884, 0.8344, 0.8753], ["O", 0.8495, 0.6688, 0.9607], ["Mg", 0.1691, 0.135, 0.9469], ["O", 0.1457, 0.337, 0.6136], ["O", 0.3577, 0.3366, 0.9142], ["Mg", 0.9897, 0.3481, 0.6344], ["Mg", 0.6949, 0.3516, 0.7317], ["Mg", 0.8595, 0.5059, 0.9444], ["Mg", 0.9267, 0.4065, 0.6952], ["Mg", 0.7712, 0.0926, 0.6957], ["Mg", 0.205, 0.2509, 0.8037], ["Mg", 0.8075, 0.977, 0.9478], ["O", 0.1814, 0.8384, 0.9636], ["N", 0.8861, 0.5339, 0.7229], ["Sr", 0.3989, 0.6014, 0.6845], ["O", 0.176, 0.8915, 0.6496], ["Mg", 0.6563, 0.1835, 0.6409], ["O", 0.497, 0.9879, 0.9634], ["Mg", 0.0307, 0.2394, 0.8552], ["N", 0.992, 0.0107, 0.6231], ["O", 0.9377, 0.5112, 0.7951], ["O", 0.3403, 0.35, 0.772], ["N", 0.2135, 0.2335, 0.7163], ["Mg", 0.8635, 0.6536, 0.8893], ["Sr", 0.837, 0.675, 0.7817], ["O", 0.116, 0.4364, 0.763], ["Mg", 0.6759, 0.6544, 0.9467], ["O", 0.3226, 0.1599, 0.8079], ["Mg", 0.9759, 0.3343, 0.9462], ["Mg", 0.1692, 0.3129, 0.9083], ["O", 0.3449, 0.6581, 0.9606], ["Mg", 0.9312, 0.7307, 0.7205], ["Sr", 0.4851, 0.8443, 0.8778], ["N", 0.8434, 0.2469, 0.7251], ["Mg", 0.0082, 0.6326, 0.832], ["O", 0.3225, 0.1628, 0.6122], ["O", 0.4212, 0.5814, 0.732], ["Sr", 0.1455, 0.6639, 0.6477], ["O", 0.341, 0.1589, 0.9636], ["Mg", 0.3456, 0.9951, 0.9422], ["O", 0.0274, 0.6955, 0.9117], ["Mg", 0.6794, 0.7454, 0.8875], ["Mg", 0.9776, 0.4891, 0.7534], ["O", 0.0396, 0.1375, 0.8907], ["O", 0.9872, 0.9774, 0.9601], ["Mg", 0.4901, 0.4686, 0.8867], ["O", 0.5026, 0.4988, 0.6133], ["N", 0.8293, 0.6577, 0.6202], ["O", 0.0093, 0.8036, 0.818], ["O", 0.678, 0.3497, 0.9618], ["O", 0.5039, 0.3204, 0.8681], ["Mg", 0.5254, 0.867, 0.6329], ["Mg", 0.9771, 0.831, 0.6389], ["Mg", 0.0345, 0.5241, 0.8863], ["O", 0.6189, 0.6769, 0.6686], ["O", 0.6446, 0.3242, 0.6138], ["O", 0.6549, 0.8057, 0.964], ["Mg", 0.4029, 0.2645, 0.6862], ["O", 0.7587, 0.7466, 0.7343], ["O", 0.8946, 0.3991, 0.9149], ["Mg", 0.1919, 0.6866, 0.9451], ["Mg", 0.4899, 0.3182, 0.7876], ["Mg", 0.265, 0.5381, 0.8525], ["O", 0.6338, 0.2563, 0.8309], ["O", 0.5122, 0.4917, 0.9625], ["O", 0.7478, 0.8448, 0.8107]]}, "definitions": "The barrier for holes is the channel's valence edge less the insulator's, and that for electrons is the insulator's conduction edge less the channel's. By our own rule, the glass's valence edge passes over one filled level for every 20 anions, which in oxides usually puts it 0.2 to 0.7 eV under the highest, and with nitrogen can put it further. Its conduction edge passes over up to as many empty levels that are spread over fewer than ten atoms.", "run_times": ["r²SCAN and HSE06 on the channel's crystal (4 atoms): 11 s on 16 vCPUs (Intel Xeon).", "melt, quench and vibrations of the glass with PET-MAD, 6 runs (132 atoms): 2,327 to 2,638 s each on 4 vCPUs (AMD EPYC).", "r²SCAN relaxation of the glass in the DFT code, 6 runs (132 atoms): 202 to 962 s each on 16 vCPUs (AMD EPYC, Intel Xeon).", "levels of the glass in the DFT code, once with HSE06 and twice with dielectric-dependent PBE0, 6 runs (132 atoms): 312 to 598 s each on 16 vCPUs (AMD EPYC, Intel Xeon).", "melt and quench of the insulator on the channel with PET-MAD, 10 runs (310 atoms): 748 to 3,201 s each on 16 vCPUs (AMD EPYC, Intel Xeon).", "r²SCAN relaxation of the stack in the DFT code, 10 runs (400 atoms): 369 to 1,045 s each on 16 vCPUs (AMD EPYC)."]}